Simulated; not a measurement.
{"what": "The passage of one Ne atom from the gas through monolayer h-BN with a 16-atom hole (four rings, fused as in pyrene) whose 10 rim atoms each carry one H.", "series": ["Gases through monolayer h-BN with a 16-atom hole (four rings, fused as in pyrene) whose 10 rim atoms each carry one H (the gas changes)", "Ne through openings in monolayer h-BN (the opening changes)", "Ne through sheets with a 16-atom hole (four rings, fused as in pyrene) whose 10 rim atoms each carry one H (the sheet changes)"], "method": "Plane-wave PAW DFT in VASP 6.6.1, with Gaussian smearing of 0.01 eV, and a correction of the energy for the cell's dipole. Structures, and every value that names no other method, are from r²SCAN+rVV10 on Γ alone, at its own lattice constant. Structures, paths and vibrations are on quicker settings (450 eV, coarser grids and softer datasets), and the values under energies are single points at 500 eV. At each minimum and top the next lower total moment was tried too. So was the next higher, if the free guest and the empty sheet have that much, if moments were opposed, or if the gap for turning a spin was under 1.2 eV. Where a low-lying state had two or more unpaired electrons on separate atoms, one start with those opposed was tried as well. The values of HSE06+D3(BJ), rev-vdW-DF2, RPBE+D3(0) are single points at those structures, from r²SCAN+rVV10's lowest spin state and any of another total within 0.4 eV, and not their own minima or saddles. D3 is added by the library dftd3, with no three-body term. The periodic cell is neutral, with one guest, and the sheet free-standing, with no substrate or field. Spin is collinear, with no spin–orbit coupling. Energies are static, with no zero-point or thermal terms, except where they say so.", "search": "The learned potential PET-MAD-S 1.6 proposed the structures. It relaxed the gas from 36 random places and turns within the sheet, each at a fixed height and within 4.2 Å of the defect's middle, and from ten above it. From 1 of the lowest of those in which the gas and the sheet stayed whole, it pulled the gas out to both sides, which gave 1 whole way through. r²SCAN+rVV10 followed the lowest from end to end, by our own optimiser: each image was relaxed across the path, with a spring to its proposed place, and the saddles of any highest humps were then converged with no spring. A saddle's order was tested only in the gas's own vibrations. Minima were relaxed in r²SCAN+rVV10 with every atom free and the cell fixed. No way was tried on which the gas comes out in pieces or changes atoms with the sheet, and reactions weren't searched for, so a lower route or minimum may exist.", "lab_check": "This kind missed four of its five marks against measurements, in r²SCAN+rVV10, one of them only for want of two rates. The barriers out of bilayer silica's cage for Ar, Kr and Xe are 1% under, 11% over and 22% over those that we infer from release temperatures on Ru (Zhong et al., Adv. Funct. Mater. 29, 1806583), so their rise from Ar to Xe is 57% too steep. Ten wells on graphene are 19% deeper in all than values scaled from graphite's, and neon's twice as deep. Three wells' heights are within 4%. Of twelve measured limits on rates through perfect sheets, ten are met, and for two we have no rate. We found no measured barrier for a known vacancy, boundary or hole, so those are unchecked.", "known_errors": "The search can miss a lower path or minimum. Eight random cases were searched again, harder and from another seed: seven gave the same within 2 meV, and one a top 16% higher. In cells 1.8 times as large, three cases on graphene and h-BN had tops and wells within 7%. The other functionals are at the main one's lattice constant, so part of their spread is strain. In graphene and h-BN, RPBE gains about 0.8 eV for each Å by which the sheet's bonds lengthen in all, which can be most of a low barrier, and rev-vdW-DF2 a third of that. On the chalcogenides that turns the relaxations' noise into up to 0.01 eV, or all of helium's well. ", "definitions": "Energies count from the free, relaxed gas and the empty sheet, unless they say otherwise. The path runs from above the sheet to below it. A height is that of the gas's centre of mass over the sheet's middle plane, as that lies about the opening. A well is a minimum in which the gas is whole, and none of its atoms lies within 1.2 times their covalent radii's sum of one of the sheet's. A minimum that fails that test counts as bonded, but for a noble gas's. The energy that is simply called the well's is that of the lowest before the path's first hump, or where the faces are alike or, as here, a flat sheet buckles by under 0.3 Å, of any deeper one after its last, whose mirror image would come first. One within the opening is any between the first and last humps, and can lie outside the sheet. The contacts are the shortest, and the tightest for the atoms' covalent radii, and needn't be whole shells. An element's widening is the mean move, away from the gas and within the sheet's plane, of its atom that is nearest to the gas and any up to 0.3 Å further.", "empty_sheet": {"cell": "B56N56H10", "lattice_constant_A": 2.498, "faces_are_alike": false, "widest_straight_channel_radius_to_the_nuclei_A": 2.97, "buckling_A": 0.24, "cell_moment_muB": 0, "gap_between_the_cells_levels_at_Γ_eV": {"r²SCAN+rVV10": 5.06, "HSE06+D3(BJ)": 5.79}, "about": "This is the lowest form that was found from starts near the plain cut. One whose atoms have hopped to other sites could be lower.", "largest_move_as_the_opening_relaxed_A": 0.46}, "free_gas": {"moment_muB": 0}, "outcome": "In r²SCAN+rVV10 the path's images show no hump of over 0.02 eV, so no saddle was climbed.", "energies": {"well_over_the_free_gas_eV": {"r²SCAN+rVV10": -0.065, "HSE06+D3(BJ)": -0.044, "rev-vdW-DF2": -0.044, "RPBE+D3(0)": -0.067}}, "agreement": {"well_over_the_free_gas": "The 4 functionals span 0.023 eV (35% of r²SCAN+rVV10's value), and agree on the sign."}, "well": {"height_A": -0.19, "from_the_axis_A": 1.0, "closest_contacts_A": ["Ne to H 2.67", "Ne to H 2.74", "Ne to H 2.86", "Ne to H 2.89", "Ne to H 2.97"], "bader_charge_e": -0.01, "largest_move_of_a_sheet_atom_A": 0.04, "cell_moment_muB": 0, "gap_between_the_cells_levels_at_Γ_eV": {"r²SCAN+rVV10": 5.06, "HSE06+D3(BJ)": 5.78}}, "path": {"about": "In r²SCAN+rVV10 on the quicker settings, with the smearing's entropy. Here energies count from the first image, in which the gas is already near the sheet, at about -0.01 eV from the free gas. The images include the saddles that were climbed. The others are only roughly relaxed, on springs, and can lie a few per cent over those. Of two humps that mirror each other only one was climbed.", "images_height_A": [3.09, 2.57, 2.04, 1.52, 1.0, 0.47, -0.05, -0.57, -1.1, -1.62, -2.14, -2.67, -3.19], "images_eV": [0.0, -0.01, -0.01, -0.02, -0.03, -0.03, -0.03, -0.03, -0.03, -0.02, -0.01, 0.0, 0.0]}, "structures": {"about": "Cartesian positions in Å, from r²SCAN+rVV10, of the guest and then of 30 of the sheet's atoms about its way.", "cell": [[19.986, 0.0, 0.0], [-9.993, 17.309, 0.0], [0.0, 0.0, 14.0]], "empty": ["B -3.12 4.69 -0.12", "N -1.87 4.02 -0.13", "B 1.87 -3.99 0.07", "B -0.62 4.70 -0.08", "N 0.62 4.01 -0.06", "B 4.39 0.38 0.07", "B 3.15 2.53 0.04", "N 4.39 1.81 0.06", "B 1.87 4.68 -0.01", "N 3.13 3.95 0.02", "B -5.62 0.36 -0.08", "N -4.41 -0.39 -0.07", "B -3.12 -3.96 0.03", "N -1.86 -4.69 0.05", "B -4.38 -1.81 -0.02", "N -3.16 -2.55 0.01", "B -4.40 2.54 -0.15", "N -4.38 3.96 -0.14", "B -0.61 -3.99 0.06", "N 0.63 -4.70 0.06", "H -0.56 -2.80 0.08", "H -2.29 -2.05 0.00", "H -3.54 0.11 -0.08", "H -3.37 1.94 -0.19", "H -1.87 3.01 -0.14", "H 0.63 3.00 -0.07", "H 2.14 1.89 0.06", "H 3.33 -0.18 0.09", "H 3.55 -2.05 0.09", "H 1.82 -2.79 0.09"], "well": ["Ne -0.84 0.55 -0.20", "B -3.12 4.69 -0.13", "N -1.87 4.02 -0.15", "B 1.87 -3.99 0.08", "B -0.62 4.70 -0.10", "N 0.62 4.01 -0.09", "B 4.39 0.38 0.06", "B 3.15 2.53 0.03", "N 4.39 1.81 0.05", "B 1.87 4.68 -0.03", "N 3.13 3.95 0.01", "B -5.62 0.36 -0.09", "N -4.41 -0.39 -0.09", "B -3.12 -3.96 0.02", "N -1.86 -4.69 0.04", "B -4.38 -1.81 -0.04", "N -3.16 -2.54 -0.02", "B -4.40 2.54 -0.16", "N -4.38 3.97 -0.13", "B -0.61 -3.99 0.06", "N 0.63 -4.70 0.07", "H -0.56 -2.79 0.07", "H -2.29 -2.04 -0.03", "H -3.54 0.11 -0.11", "H -3.37 1.94 -0.21", "H -1.87 3.01 -0.17", "H 0.63 3.00 -0.10", "H 2.14 1.89 0.03", "H 3.33 -0.18 0.07", "H 3.55 -2.05 0.09", "H 1.82 -2.79 0.09"]}, "run_times": ["r²SCAN+rVV10 relaxations of the perfect sheet's unit in VASP, at eight lattice constants (2 atoms): 412 s on 8 vCPUs (AMD EPYC).", "starting structures, relaxed by the learned potential PET-MAD-S 1.6, 2 runs (122 atoms): 122 to 554 s each on 4 vCPUs (AMD EPYC).", "r²SCAN+rVV10 relaxation in VASP, with any trials of other spin states, 6 runs (122 to 123 atoms): 945 to 11,182 s each on 16 vCPUs (AMD EPYC, Intel Xeon).", "a search for resting places and paths, by the learned potential PET-MAD-S 1.6 (123 atoms): 299 s on 8 vCPUs (AMD EPYC).", "r²SCAN+rVV10 relaxation of one image across its path, in VASP, 13 runs (123 atoms): 316 to 572 s each on 16 vCPUs (AMD EPYC, Intel Xeon).", "single points in VASP, with any trials of other spin states, by r²SCAN+rVV10, rev-vdW-DF2, RPBE+D3(0), 2 runs (122 to 123 atoms): 2,032 to 2,590 s each on 16 vCPUs (AMD EPYC, Intel Xeon).", "single points in VASP, with any trials of other spin states, by r²SCAN+rVV10, HSE06+D3(BJ), 2 runs (122 to 123 atoms): 1,411 to 1,648 s each on 32 vCPUs (AMD EPYC, Intel Xeon).", "single points in VASP, with any trials of other spin states, by r²SCAN+rVV10, rev-vdW-DF2, RPBE+D3(0) (1 atoms): 255 s on 8 vCPUs (Intel Xeon).", "single points in VASP, with any trials of other spin states, by r²SCAN+rVV10, HSE06+D3(BJ) (1 atoms): 166 s on 8 vCPUs (Intel Xeon).", "single points in VASP, with any trials of other spin states, by r²SCAN+rVV10 (1 atoms): 58 s on 8 vCPUs (AMD EPYC)."]}